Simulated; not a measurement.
{"formula": "Ta5B6", "space_group": "Cmmm", "property": "Bader charges", "method": {"name": "r²SCAN, with Bader's analysis of the density", "program": "our DFT code", "known_error": "In our tests on over 100 crystals, our DFT code's and VASP's mean charges of an element differed by 0.01 e in the median, and by about 0.3 e at most, in perchlorates, where our DFT code's match a calculation with all the electrons."}, "notes": ["Sites are numbered by element in the order of the structure's list, and are given only where an element's atoms differ by 0.05 e or more.", "A Bader charge is not an oxidation state: in a salt it's usually smaller, and in an alloy it also counts how the atoms share the space.", "Our own script averages the atoms' charges, and gives any maximum of the density on a bond between two like atoms of a non-metal or metalloid to those atoms.", "Electrons between the atoms, as in an electride, count as an atom's unless the density has a maximum there.", "The values leave out spin–orbit coupling."], "structure": {"cell": {"a": 3.144, "b": 22.656, "c": 3.286}, "sites": [["Ta", "2a", 0, 0, 0], ["Ta", "4i", 0, 0.3857, 0], ["Ta", "4j", 0, 0.1944, 0.5], ["B", "4i", 0, 0.2733, 0], ["B", "4j", 0, 0.0825, 0.5], ["B", "4j", 0, 0.4604, 0.5]], "relaxed_in": "r²SCAN", "starting_structure": "a measured one from the Crystallography Open Database"}, "values": {"mean_charges_e": {"Ta": 1.23, "B": -1.03}, "charges_of_unlike_sites_e": {"Ta1": 1.55, "Ta2": 1.14, "Ta3": 1.16, "B1": -1.15, "B2": -1.05, "B3": -0.89}, "mean_basin_volumes_Å3": {"Ta": 12.5, "B": 9.1}}, "ground_state": {"method": "r²SCAN", "program": "our DFT code", "energy_above_hull_meV_per_atom": 0, "magnetic_order": "none"}, "run_times": {"this_property": ["Our DFT code, r²SCAN single point with Bader charges (11 atoms, 960 k-points): 9 s on 16 vCPUs (AMD EPYC)."]}}